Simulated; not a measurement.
{"formula": "BaSn2VCl8", "space_group": "P-1", "property": "magnetic ground state among collinear orders", "method": {"name": "r²SCAN+U+rVV10 (U = 1 eV on V)", "program": "dft", "known_error": "On oxides and halides with a U in our tests, it told rightly whether a magnet has a net moment or is an antiferromagnet in 158 of 184, missed measured ordered moments by 0.3 μB on average, and gave an order to 10 of 11 that really have none. Its competing phases and elements may have used any of our builds. Put on one zero, their energies agreed within 0.13 meV per atom in nine of ten, but about one magnetic run in fifty ended in another state."}, "notes": ["The moments are spins alone, and a site's is that within a sphere whose radius is about 0.4 of its atom's shortest bond.", "The values with spin–orbit coupling rest on a further run, with no atom moved and the spins started along c. All the others leave it out.", "In our tests on five chlorides and bromides, the gap in r²SCAN with a U was up to 1.5 eV too narrow."], "caution": "Some of these results are doubtful; see the notes after them.", "structure": {"cell": {"a": 5.857, "b": 7.024, "c": 7.978, "alpha": 90.02, "beta": 105.73, "gamma": 93.97}, "sites": [["Ba", "1a", 0, 0, 0], ["Sn", "2i", 0.5217, 0.5922, 0.2824], ["V", "1b", 0, 0, 0.5], ["Cl", "2i", 0.2111, 0.2272, 0.3459], ["Cl", "2i", 0.1374, 0.7293, 0.3576], ["Cl", "2i", 0.3585, 0.0407, 0.7633], ["Cl", "2i", 0.2547, 0.6141, -0.0272]], "relaxed_in": "r²SCAN+U+rVV10 (U = 1 eV on V)", "starting_structure": "a calculated one from the Alexandria database"}, "values": {"magnetic_order": "antiferromagnetic", "kind_of_order_is_decided_in_this_method": true, "net_moment_μB_per_formula_unit": 0.0, "site_moments_μB": {"V": [2.47, -2.47]}, "with_spin_orbit": {"sizes_of_spin_moments_μB": {"V": 2.47}}, "without_it_on_the_same_k_points": {"sizes_of_spin_moments_μB": {"V": 2.47}}, "list_of_orders": [{"order": "the ground state's order (spins opposed in all of the V–V pairs at 5.86 Å, all at 7.02 Å and all at 7.98 Å)", "energy_meV_per_magnetic_atom": -0.5}, {"order": "spins opposed in all of the V–V pairs at 5.86 Å, all at 7.02 Å and none at 7.98 Å", "energy_meV_per_magnetic_atom": -0.5}, {"order": "spins opposed in all of the V–V pairs at 5.86 Å, none at 7.02 Å and all at 7.98 Å", "energy_meV_per_magnetic_atom": -0.3}, {"order": "spins opposed in all of the V–V pairs at 5.86 Å, none at 7.02 Å and none at 7.98 Å", "energy_meV_per_magnetic_atom": -0.2}, {"order": "parallel spins", "energy_meV_per_magnetic_atom": 0}]}, "ground_state": {"method": "r²SCAN+U+rVV10", "program": "dft", "energy_above_hull_meV_per_atom": 52}, "notes_on_the_results": {"notes": ["By their coarse meshes of k-points, the list's energies can be several meV off.", "The lowest orders that were compared lie within 1 meV per magnetic atom of each other, so in this method the crystal would order only below about 10 K, if at all, unless other pairs of spins couple more strongly.", "The crystal's relaxation moved far from the starting structure.", "Spins are opposed in all of the V–V pairs at 5.86 Å and in all at 7.02 Å. The spins form alternating (−1 1 1) layers, 4.3 Å apart.", "This is the lowest state found from 13 collinear starts. The list's distances and energies, per V, are from rougher runs with fewer k-points, on the structure relaxed from parallel spins. With the full k-points, and relaxed only where that promised a gain, this state lies 0.5 meV per V below parallel spins. Relaxing this order promised next to no gain, so its structure is the one to which the parallel start relaxed. The list leaves out further states, from 0.0 up."]}}